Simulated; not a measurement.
{"formula": "CdGaON", "space_group": "Pca2_1", "property": "point defect", "of": {"defect": "N on O's site"}, "method": {"name": "r²SCAN supercell at one k-point, searched from several starting structures in PBEsol, relaxed in VASP, given its energies by single points in our DFT code, corrected for its size, and set against HSE06's band edges", "program": "VASP 6.6.1 for the supercells' structures, with our DFT code for their energies, our DFT code for the band edges and the permittivity, and pydefect 0.10.1 for the correction", "known_error": "This sort of defect wasn't checked systematically, but donors' levels deeper than 0.1 eV were 0.4 eV from measured ones on average, and anion vacancies' 0.6 eV; formation energies were 0.5 eV off for Schottky and Frenkel pairs, nearly all in halides, and a like calculation of neutral oxygen vacancies was 0.8 eV off. All those tests but the oxygen vacancies' had VASP's energies for the supercells, and not our DFT code's. The cells weren't relaxed again in our DFT code, which would usually change the energies only slightly. A capture's relaxation and emission peak are more sensitive to that."}, "notes": ["Charges from +1 to −1 were calculated, in a supercell of 64 atoms whose images lie 10.5 Å apart. There, at one mean-value k-point, away from Γ, VASP relaxed nine defect structures with PBEsol, and then, with r²SCAN, the best at each charge that the defect held. A relaxation stops, often at its first step in the second functional, once it is predicted to gain under 4 meV more in the first or 8 meV in the second, and that gain is counted. One that runs out of steps may have up to 50 meV left. The size correction (after Kumagai and Oba) uses a static permittivity of 10.1 to 12.8 by axis.", "Only the nearest neighbours are listed, so longer bonds may be left out.", "The remaining notes are on the crystal's structure and ground state.", "The gap of an oxide of Zn, Cd, In or tetravalent Sn in r²SCAN is often half the real one."], "caution": "Some of these results are doubtful; see the notes after them.", "values": {"host_band_gap_eV": 1.65, "stable_charges": [0, -1], "transition_levels": [{"charges": "0/-1", "above_valence_band_eV": 0.97, "below_conduction_band_eV": 0.68}], "formation_energy_with_fermi_level_at_valence_band_top_eV": {"0": 2.05, "-1": 3.03}, "formation_energy_with_fermi_level_in_mid_gap_eV": 2.05, "growth_for_these_energies": {"chemical_potentials_from_elements_at_0_K_eV": {"N": 0.0, "O": -2.61}, "in_equilibrium_with": ["the phases into which the crystal would decompose, in its place", "solid GaN from the Materials Project", "solid Ga₂O₃ from the Materials Project"]}, "unpaired_electrons": {"0": 1, "-1": 0}, "capture_of_a_carrier": {"charge_before": -1, "captures": "hole", "zero_phonon_line_eV": 0.97, "relaxation_energy_eV": null, "mean_phonon_energy_meV": null, "huang_rhys_factor": null, "classical_barrier_to_nonradiative_capture_eV": null, "emission_peak_if_radiative_eV": null, "emission_width_at_300_K_eV": null}}, "structure": {"cell": {"a": 5.803, "b": 6.92, "c": 5.347}, "sites": [["Cd", "4a", 0.0711, 0.1448, 0], ["Ga", "4a", 0.0909, 0.6051, 0.0097], ["O", "4a", 0.0479, 0.1516, 0.4268], ["N", "4a", 0.1042, 0.5937, 0.3694]], "relaxed_in": "r²SCAN", "starting_structure": "a calculated one from the Open Quantum Materials Database"}, "ground_state": {"method": "r²SCAN", "program": "our DFT code", "energy_above_hull_meV_per_atom": 51, "magnetic_order": "none"}, "notes_on_the_results": {"notes": ["Aligned by the mean electrostatic potential, HSE06's valence-band top lies 0.55 eV below r²SCAN's, and its conduction-band bottom 0.23 eV above r²SCAN's, whose gap is 0.87 eV with the supercell's settings. Unless it is said below, a deep level stays put while those edges move, so its depth changes by that edge's shift.", "The formation energies and levels are from single points in our DFT code with r²SCAN, at the same k-point, on the structures that VASP relaxed: the perfect cell's and the defect's at charges of 0 and −1, and also as the trapped hole distorts it. The elements' energies are our DFT code's too, as the chemical potentials are. The structures, the spins, the orbitals that decide which states count and the relaxation that follows a capture are VASP's. So are r²SCAN's own gap and band edges above. Any other structure's energy is VASP's, plus the two codes' difference at the nearest of those charges.", "At a charge of −1, it has 1 Ga at 1.90 Å and 3 Cd at 2.13 to 2.22 Å, where O had 1 Ga at 1.92 Å and 3 Cd at 2.20 to 2.29 Å. At a charge of 0, with one unpaired electron and 56% of the atoms' spin on one N, it has 1 Ga at 1.92 Å and 3 Cd at 2.19 to 2.33 Å, where O had 1 Ga at 1.92 Å and 3 Cd at 2.20 to 2.29 Å.", "By these energies the crystal can't form from N₂ and O₂ at 1000 K and 1 bar (−1.03 eV for N and −1.10 eV for O), so, of the growths that its competing phases allow, the one that needs the least of those gases is taken, whether or not it is the best. These energies put the crystal 48 meV per atom above its competing phases of other formulas, so it is taken as level with them, which narrows the chemical potentials' range or fixes them.", "At a charge of −1 the defect can capture a hole from the valence-band top, which frees 0.97 eV. The energy that the atoms then give to phonons is uncertain, since before they move the captured carrier may lie partly in a band, so it isn't given, and nor is what follows from it. Any error in HSE06's gap passes into these energies."]}, "run_times": {"this_property": ["Our DFT code, r²SCAN single point (16 atoms, 48 k-points): 13 s on 4 vCPUs (Intel Xeon 6975P-C).", "Our DFT code, HSE06 single point (16 atoms, 90 k-points): 99 s on 16 vCPUs (AMD EPYC).", "Our DFT code, r²SCAN single point with band energies (16 atoms, 108 k-points, bands at 4 k-points): 3 s on one H100 GPU.", "Our DFT code, r²SCAN DFPT Γ-point phonons, permittivity and Born charges with their ground state (16 atoms, 120 k-points, 1,188-point k-mesh for the density and further k-points of its own for the field's response): 8.2 min on 16 vCPUs (AMD EPYC).", "pydefect, finite-size charge corrections, 17 runs: 2 to 4 s each on 4 vCPUs, summing to 43 s.", "Our DFT code, r²SCAN single point, 4 runs (64 atoms, 1 k-point): from 22 s (charged cell) to 53 s (spin-polarised) on 4 vCPUs (Intel Xeon), summing to 2.1 min.", "Our DFT code, r²SCAN single point with band energies (16 atoms, 108 k-points, bands at 14 k-points): 29 s on 4 vCPUs (Intel Xeon).", "Its runs, timed or not, include those on the perfect crystal, and any on an element, but not those behind its hull of competing phases."]}}